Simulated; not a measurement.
{"material": "amorphous SiO₂/largely crystalline HfO₂ with an oxide layer of 50% P and 50% Zr", "family": "dipole layers between amorphous silica and largely crystalline hafnia", "design": {"dopant": "Zr", "codopant": "P", "share": 50}, "added_cations_1e14_per_cm2": {"P": 3.63, "Zr": 3.63}, "method": "Learned potentials made this structure. NEP89 quenched the two films, and PET-MAD relaxed them, and then, with every mass set to 25 u, melted the middle of the stack at 5000 K, held it at 3200 K for 4.5 ps, cooled it to 1400 K in 9 ps and then to 100 K, and relaxed it. r²SCAN at 500 eV (PAW, Γ point, dipole correction) then relaxed it for up to 12 steps, towards 0.12 eV/Å. Atoms tagged 0 stayed where the potentials put them, and those tagged 2 moved as one body. The undoped stacks' and crystalline oxides' values were calculated beforehand in the DFT code, with the same PAW files. A threshold shift is the vacuum step of a blank, which is the same stack with a layer of HfO₂, less this stack's. In trials with P alone, no chain of bonds joined the silica to the hafnia in 3 of 16 cells. The shift of such a cell is that of two separate faces with the oxide between them, and not of a bonded gate stack.", "check_against_measurements": "This method missed its check: for six elements, differences between mean shifts were 0.32 V off, where 0.25 was allowed and predicting no change gives 0.44. That supports a large change's direction, and not its size. The other quantities are unchecked. No measured shift was compared for P. No measured shift was compared for Zr.", "limits": "There is no silicon channel, gate metal or fixed charge, and the layer was put at the interface by hand. The potentials have no explicit long-range electrostatics. PET-MAD's energies favour large dipoles more than r²SCAN's do, so it probably exaggerates differences between layers. The slab's free faces can set its gap. The melt's height is fixed by an assumed volume for each oxide, which the added thickness mostly repeats.", "note": "This is one small glass. Its step scatters from glass to glass by 0.6 to 1.2 V, depending on the layer, so only the mean of many is a prediction. A state's shares are as the DFT code divides it among the atoms, and another division would give other shares.", "zero_of_the_shifts": "The blank only adds HfO₂ to HfO₂, which should shift nothing, yet its vacuum step lies 0.26 ± 0.05 V from that of the stack with no layer, for an unknown cause. So the zero of these shifts is unsure by about that much, and those from the blank were mostly more negative than the measured ones.", "threshold_shift_of_all_cells_V": {"mean": -0.347, "standard_error": 0.082, "cells": 127, "mean_from_the_stack_with_no_layer": -0.082}, "r2SCAN": {"vacuum_step_hafnia_less_silica_eV": -1.931, "slab_gap_eV": 4.138, "highest_filled_state_shares": {"O": 0.96, "Si": 0.03, "Hf": 0.01, "P": 0.0, "Zr": 0.01}, "lowest_empty_state_shares": {"O": 0.38, "Si": 0.0, "Hf": 0.6, "P": 0.0, "Zr": 0.02}, "threshold_shift_V": 0.407, "largest_force_left_eV_per_angstrom": 0.117, "dopants": {"P": {"effective_coordination_number": 3.96, "oxygen_bond_angstrom": 1.532, "share_of_its_oxygens_on_Si": 0.12, "share_of_its_oxygens_on_Hf": 0.69}, "Zr": {"effective_coordination_number": 4.64, "oxygen_bond_angstrom": 2.027, "share_of_its_oxygens_on_Si": 0.44, "share_of_its_oxygens_on_Hf": 0.31}}, "Si_O_Si_bridges": 41, "oxygens_on_one_Si": 14, "O_O_bonds": 0}, "structure_from_the_learned_potentials": {"cell_angstrom": [10.5, 10.5, 30.0], "elements": "O Si Si O O O Si O O O O Si O Si Si O Si Si O O O Si Si O O O O O O O O O Si O O O Si Si O O O Si O O O O Si O Si O Si O O O O Si O O Si Si O O Si Si O O Si O Si O O O Hf O O Hf O O Hf O O O Hf Hf Hf O O Hf O O Hf O O Hf O O O Hf O O O O O O Hf Hf O O O O O O O O O O O Hf Hf O O O O O O Hf Hf O O Hf O O Hf Hf Hf O O O O Hf O Hf Hf Hf O P P O O O Zr Zr O O O O O O O O O O O O P Zr O P Zr O", "tags": "11011110011110101111101110110111100101000000001100000110011111001001000012212211222112212211122211111112211121121222122111212212221122222111122111111111111111111111111111", "positions_angstrom": [[1.399, 2.394, 9.711], [1.64, 8.01, 9.542], [0.545, 3.571, 8.992], [0.597, 1.326, 12.016], [0.053, 4.61, 10.141], [0.257, 1.508, 17.179], [3.619, 3.975, 12.509], [4.433, 6.752, 5.405], [5.133, 9.379, 5.901], [9.155, 9.442, 11.085], [4.874, 5.54, 9.616], [10.034, 6.056, 10.687], [9.019, 1.458, 10.53], [8.955, 9.348, 7.041], [6.136, 4.541, 18.554], [5.259, 4.156, 5.461], [8.932, 9.532, 12.704], [6.644, 8.339, 14.669], [10.32, 9.011, 13.326], [8.848, 0.192, 18.127], [9.921, 6.0, 12.304], [8.358, 6.497, 8.295], [3.398, 9.863, 11.23], [4.697, 3.576, 11.408], [2.204, 3.394, 11.983], [4.256, 7.725, 7.842], [8.679, 6.414, 9.874], [0.401, 7.362, 10.306], [6.817, 6.023, 8.218], [6.176, 1.622, 15.003], [6.952, 4.091, 19.91], [7.278, 10.046, 9.61], [5.819, 0.198, 9.618], [9.848, 2.943, 8.017], [9.446, 10.3, 8.255], [5.604, 9.672, 14.9], [4.066, 5.213, 5.839], [1.837, 2.009, 11.246], [5.896, 3.523, 7.871], [5.955, 1.586, 5.945], [10.474, 4.151, 5.728], [6.244, 3.152, 6.325], [1.408, 8.662, 8.078], [2.59, 8.597, 5.838], [10.284, 9.016, 6.116], [8.441, 7.936, 7.615], [6.167, 2.976, 11.176], [6.91, 2.779, 12.574], [6.064, 0.06, 6.559], [7.864, 3.404, 6.138], [1.165, 8.214, 6.545], [2.559, 4.74, 5.391], [1.379, 4.453, 7.894], [5.922, 1.617, 10.34], [3.056, 0.945, 11.382], [1.242, 4.994, 6.342], [0.971, 6.608, 6.374], [2.6, 6.707, 9.506], [9.535, 1.747, 12.101], [8.812, 10.468, 9.824], [4.791, 9.752, 10.422], [6.918, 4.033, 10.172], [9.262, 3.897, 6.803], [3.867, 6.323, 8.632], [2.178, 9.247, 10.39], [5.434, 0.229, 8.059], [4.122, 8.143, 6.244], [3.55, 8.947, 12.559], [6.134, 4.733, 8.932], [9.126, 5.378, 7.445], [7.634, 10.082, 6.402], [3.843, 5.244, 7.438], [4.799, 3.248, 15.655], [5.572, 7.72, 22.792], [5.571, 10.443, 22.599], [1.972, 10.273, 20.475], [9.072, 7.719, 22.791], [7.324, 5.233, 24.554], [0.152, 3.381, 18.446], [0.276, 3.925, 20.438], [9.074, 10.443, 22.599], [0.321, 2.793, 24.604], [9.072, 3.94, 24.18], [2.172, 3.264, 20.699], [9.245, 7.918, 20.338], [3.821, 5.234, 24.554], [9.07, 2.469, 22.791], [5.557, 2.24, 20.195], [3.821, 8.042, 24.606], [7.321, 2.792, 24.609], [8.89, 4.856, 20.514], [0.519, 1.332, 20.987], [1.903, 10.072, 15.737], [9.073, 9.19, 24.182], [0.322, 8.042, 24.605], [0.323, 10.484, 24.556], [2.386, 10.252, 18.578], [5.427, 9.25, 20.556], [0.064, 9.458, 20.287], [9.395, 5.075, 18.471], [7.326, 1.533, 21.002], [6.927, 5.328, 17.429], [7.795, 9.46, 20.134], [0.321, 5.234, 24.554], [2.072, 3.94, 24.18], [8.634, 6.122, 16.882], [5.452, 0.419, 19.544], [3.546, 9.15, 20.839], [7.322, 10.482, 24.556], [5.794, 8.282, 18.875], [5.45, 3.096, 18.159], [9.074, 5.193, 22.596], [4.025, 3.269, 13.902], [2.073, 10.442, 22.599], [5.572, 5.194, 22.598], [5.572, 2.469, 22.793], [7.757, 6.552, 20.873], [5.572, 3.94, 24.181], [7.321, 6.605, 23.08], [1.083, 4.631, 16.995], [6.4, 4.138, 15.086], [10.419, 6.467, 20.912], [2.072, 2.468, 22.791], [8.84, 7.667, 18.332], [3.822, 2.793, 24.607], [3.822, 1.353, 23.082], [9.091, 0.718, 20.256], [7.322, 8.041, 24.608], [2.071, 5.193, 22.597], [2.072, 9.189, 24.181], [3.557, 1.572, 20.952], [4.021, 6.562, 20.963], [0.321, 6.604, 23.079], [5.573, 9.19, 24.182], [0.32, 1.354, 23.081], [2.071, 7.72, 22.789], [3.822, 10.484, 24.557], [4.208, 3.97, 20.68], [9.638, 10.059, 15.931], [2.323, 0.908, 17.072], [9.119, 2.435, 19.247], [7.321, 1.354, 23.082], [3.821, 6.605, 23.08], [7.332, 9.028, 18.023], [7.35, 7.95, 16.109], [2.153, 4.266, 15.978], [5.679, 0.418, 15.804], [8.98, 4.753, 15.234], [3.522, 4.958, 16.06], [8.604, 1.868, 16.09], [7.826, 2.982, 14.357], [10.446, 5.617, 14.16], [2.449, 5.117, 19.614], [2.57, 2.78, 16.148], [1.837, 7.25, 14.42], [6.566, 0.079, 16.961], [5.551, 7.263, 14.223], [9.43, 3.107, 12.98], [7.703, 8.745, 13.482], [1.512, 4.436, 14.584], [8.74, 0.633, 13.041], [4.326, 0.966, 16.302], [1.946, 2.504, 18.866], [4.879, 5.567, 18.878], [3.877, 5.394, 20.037], [3.655, 7.258, 13.56], [3.506, 5.59, 12.616], [9.413, 0.792, 16.785], [0.601, 8.757, 15.069], [10.018, 7.055, 15.599]]}, "structure_after_r2SCAN": {"cell_angstrom": [10.5, 10.5, 30.0], "elements": "O Si Si O O O Si O O O O Si O Si Si O Si Si O O O Si Si O O O O O O O O O Si O O O Si Si O O O Si O O O O Si O Si O Si O O O O Si O O Si Si O O Si Si O O Si O Si O O O Hf O O Hf O O Hf O O O Hf Hf Hf O O Hf O O Hf O O Hf O O O Hf O O O O O O Hf Hf O O O O O O O O O O O Hf Hf O O O O O O Hf Hf O O Hf O O Hf Hf Hf O O O O Hf O Hf Hf Hf O P P O O O Zr Zr O O O O O O O O O O O O P Zr O P Zr O", "tags": "11011110011110101111101110110111100101000000001100000110011111001001000012212211222112212211122211111112211121121222122111212212221122222111122111111111111111111111111111", "positions_angstrom": [[1.414, 2.371, 9.656], [1.64, 8.0, 9.532], [0.545, 3.571, 8.992], [0.66, 1.261, 11.932], [0.052, 4.589, 10.15], [0.424, 1.48, 16.937], [3.702, 3.904, 12.381], [4.433, 6.752, 5.405], [5.133, 9.379, 5.901], [9.238, 9.414, 10.992], [4.88, 5.545, 9.618], [10.029, 6.042, 10.659], [9.033, 1.435, 10.477], [8.955, 9.348, 7.041], [6.27, 4.542, 18.323], [5.259, 4.156, 5.461], [9.035, 9.494, 12.602], [6.74, 8.306, 14.507], [10.438, 8.958, 13.172], [9.025, 0.165, 17.917], [9.902, 6.008, 12.272], [8.358, 6.497, 8.295], [3.43, 9.828, 11.202], [4.753, 3.488, 11.262], [2.266, 3.357, 11.888], [4.256, 7.725, 7.842], [8.671, 6.41, 9.873], [0.402, 7.337, 10.276], [6.817, 6.023, 8.218], [6.338, 1.612, 14.812], [7.097, 4.081, 19.662], [7.3, 9.956, 9.589], [5.855, 0.138, 9.602], [9.848, 2.943, 8.017], [9.446, 10.3, 8.255], [5.736, 9.661, 14.71], [4.066, 5.213, 5.839], [1.889, 1.968, 11.169], [5.896, 3.523, 7.871], [5.955, 1.586, 5.945], [10.474, 4.151, 5.728], [6.244, 3.152, 6.325], [1.408, 8.662, 8.078], [2.59, 8.597, 5.838], [10.284, 9.016, 6.116], [8.441, 7.936, 7.615], [6.252, 2.934, 11.097], [7.016, 2.781, 12.48], [6.064, 0.06, 6.559], [7.864, 3.404, 6.138], [1.165, 8.214, 6.545], [2.559, 4.74, 5.391], [1.379, 4.453, 7.894], [6.036, 1.546, 10.316], [3.115, 0.917, 11.324], [1.242, 4.994, 6.342], [0.971, 6.608, 6.374], [2.607, 6.703, 9.511], [9.606, 1.701, 12.018], [8.817, 10.447, 9.784], [4.823, 9.696, 10.402], [6.978, 4.027, 10.122], [9.262, 3.897, 6.803], [3.867, 6.323, 8.632], [2.186, 9.224, 10.394], [5.434, 0.229, 8.059], [4.122, 8.143, 6.244], [3.579, 8.918, 12.541], [6.134, 4.733, 8.932], [9.126, 5.378, 7.445], [7.634, 10.082, 6.402], [3.843, 5.244, 7.438], [4.953, 3.233, 15.494], [5.733, 7.724, 22.536], [5.732, 10.447, 22.342], [2.132, 10.276, 20.22], [9.233, 7.724, 22.534], [7.485, 5.238, 24.297], [0.3, 3.381, 18.189], [0.421, 3.927, 20.183], [9.235, 10.447, 22.343], [0.482, 2.797, 24.347], [9.233, 3.945, 23.924], [2.311, 3.261, 20.451], [9.412, 7.923, 20.101], [3.982, 5.238, 24.297], [9.231, 2.473, 22.534], [5.709, 2.222, 19.948], [3.982, 8.046, 24.349], [7.482, 2.796, 24.352], [9.048, 4.849, 20.263], [0.69, 1.346, 20.738], [2.077, 10.023, 15.51], [9.234, 9.194, 23.926], [0.483, 8.046, 24.348], [0.484, 10.489, 24.299], [2.569, 10.245, 18.331], [5.578, 9.216, 20.337], [0.226, 9.469, 20.039], [9.542, 5.069, 18.249], [7.492, 1.543, 20.753], [7.051, 5.339, 17.211], [7.947, 9.454, 19.925], [0.482, 5.239, 24.297], [2.234, 3.944, 23.924], [8.762, 6.124, 16.69], [5.622, 0.402, 19.328], [3.696, 9.157, 20.611], [7.483, 10.487, 24.299], [5.939, 8.266, 18.657], [5.58, 3.099, 17.908], [9.235, 5.198, 22.34], [4.148, 3.187, 13.754], [2.234, 10.447, 22.342], [5.734, 5.198, 22.341], [5.734, 2.473, 22.536], [7.91, 6.553, 20.629], [5.734, 3.945, 23.924], [7.482, 6.609, 22.823], [1.238, 4.657, 16.755], [6.525, 4.153, 14.922], [10.58, 6.473, 20.663], [2.234, 2.472, 22.534], [8.99, 7.673, 18.117], [3.983, 2.797, 24.35], [3.983, 1.358, 22.825], [9.25, 0.721, 20.016], [7.484, 8.046, 24.351], [2.232, 5.198, 22.341], [2.233, 9.194, 23.925], [3.709, 1.57, 20.7], [4.178, 6.56, 20.713], [0.482, 6.608, 22.823], [5.734, 9.194, 23.926], [0.482, 1.358, 22.824], [2.232, 7.724, 22.532], [3.983, 10.488, 24.3], [4.352, 3.969, 20.438], [9.771, 10.062, 15.698], [2.48, 0.872, 16.817], [9.277, 2.424, 18.99], [7.482, 1.358, 22.825], [3.982, 6.609, 22.823], [7.474, 9.027, 17.818], [7.459, 7.94, 15.938], [2.316, 4.253, 15.759], [5.838, 0.412, 15.601], [9.139, 4.732, 15.112], [3.667, 4.98, 15.811], [8.741, 1.877, 15.939], [7.973, 3.003, 14.232], [10.62, 5.604, 14.039], [2.588, 5.124, 19.371], [2.744, 2.785, 16.01], [1.897, 7.131, 14.272], [6.723, 0.074, 16.76], [5.65, 7.22, 14.087], [9.545, 3.077, 12.867], [7.807, 8.678, 13.332], [1.661, 4.334, 14.371], [8.832, 0.584, 12.968], [4.479, 0.945, 16.093], [2.082, 2.501, 18.637], [5.006, 5.557, 18.631], [4.015, 5.388, 19.796], [3.748, 7.178, 13.455], [3.623, 5.524, 12.5], [9.566, 0.78, 16.576], [0.732, 8.724, 14.899], [10.123, 7.061, 15.439]]}, "run_times": ["melt and quench of 2 cells with the learned potential PET-MAD, 64 runs (170 atoms): 2,089 to 5,265 s each on 4 vCPUs (AMD EPYC, Intel Xeon).", "r²SCAN relaxation, 128 runs (170 atoms): 126 to 1,198 s each on 16 vCPUs (AMD EPYC, Intel Xeon).", "HSE06 single point, 4 runs (170 atoms): 763 to 935 s each on 16 vCPUs (Intel Xeon)."]}